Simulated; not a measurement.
{"formula": "Mn2Al3Si", "space_group": "Fd-3m", "property": "relaxed structure and formation energy", "method": {"name": "r²SCAN", "program": "dft", "known_error": "On magnetic metals in our tests, it missed measured formation enthalpies by 0.08 eV per atom and volumes by 2% on average. Its competing phases and elements may have used one too. Put on one zero, their energies agreed within 0.13 meV per atom in nine of ten, but about one magnetic run in fifty ended in another state."}, "notes": ["A learned potential took the relaxation's first steps, and DFT finished it. No distortion of lower symmetry was looked for, except any that an order of spins or orbitals brings, so the crystal may be unstable against one.", "The hull is built from a list of measured and predicted phases of these elements, in the same method. Most of those were relaxed by a learned potential and then loosely by DFT, which in a few left the potential's cell as it was.", "In our tests the cohesive energies of 22 transition metals missed by 0.4 eV per atom on average, and a compound carries its elements' errors in proportion.", "The states at the Fermi level are averaged over about 0.1 eV.", "The formation energy is relative to antiferromagnetic δ-Mn (lower in r²SCAN than its usual form), fcc Al and diamond Si.", "Our list of phases has no other structure of this formula, so none was compared.", "r²SCAN can give a metal moments that are too large, or that the real one lacks, and can choose the wrong order."], "caution": "Some of these results are doubtful; see the notes after them.", "structure": {"origin_choice": 2, "cell": {"a": 10.984}, "sites": [["Mn", "32e", 0.2132, 0.2132, 0.2132], ["Al", "48f", 0.4281, 0.125, 0.125], ["Si", "16c", 0, 0, 0]], "relaxed_in": "r²SCAN", "before_relaxation": {"source": "a guess, made by putting other elements into another crystal's structure, and relaxing or resizing it with learned potentials", "space_group": "Fd-3m", "origin_choice": 2, "cell": {"a": 10.868}, "sites": [["Mn", "32e", 0.2133, 0.2133, 0.2133], ["Al", "48f", 0.4289, 0.125, 0.125], ["Si", "16c", 0, 0, 0]]}}, "values": {"formation_energy_eV_per_atom": -0.235, "energy_above_hull_meV_per_atom": 57, "cohesive_energy_eV_per_atom": 3.89, "band_gap_eV": 0.0, "states_at_fermi_level_per_eV_per_atom": 0.3, "unenhanced_sommerfeld_coefficient_mJ_per_K2_per_mol_of_atoms": 0.71, "density_g_per_cm3": 4.39, "volume_Å3_per_atom": 13.8, "magnetic_order": "antiferromagnetic", "kind_of_order_is_decided_in_this_method": true, "net_moment_μB_per_formula_unit": 0.0, "dimensions_of_bonding": 3, "is_polar": false, "nearest_neighbours_Å": {"Mn–Si": 2.41, "Mn–Al": 2.54}, "neighbours": {"Mn": "3 Si at 2.41 Å, 6 Al (3 at 2.54 and 3 at 2.73 Å) and 3 Mn at 2.74 Å [icosahedron]", "Al": "4 Mn (2 at 2.54 and 2 at 2.73 Å), 2 Si at 2.76 Å and 8 Al (4 at 2.87 and 4 at 3.06 Å)", "Si": "6 Mn at 2.41 Å and 6 Al at 2.76 Å [icosahedron]"}, "shortest_distances_of_other_pairs_Å": {"Si–Si": 3.88}, "lowest_mixture_of_other_formulas": [{"formula": "MnAlSi", "space_group": "P4/nmm", "share_of_atoms": 0.464, "formation_energy_eV_per_atom": -0.319, "structure_is_from": "our own calculations"}, {"formula": "Mn3Al5", "space_group": "I4/mmm", "share_of_atoms": 0.381, "formation_energy_eV_per_atom": -0.283, "structure_is_from": "Alexandria"}, {"formula": "Mn3Al9Si", "space_group": "P6_3/mmc", "share_of_atoms": 0.155, "formation_energy_eV_per_atom": -0.234, "structure_is_from": "the Materials Project"}], "energy_above_that_mixture_meV_per_atom": 57}, "notes_on_the_results": {"notes": ["The relaxed crystal is itself among the listed phases, one built by analogy with a form of Fe₂Al₃Si.", "In its magnetic order, a distortion strains the crystal by up to 0.8% and shifts atoms by up to 0.04 Å, which is averaged out in the structure that is given."]}, "run_times": {"relaxation_and_ground_state": ["The learned potential PET-OMat, first guess at the structure, which DFT may not use (24 atoms): 10 s on 4 vCPUs (AMD EPYC).", "r²SCAN single point, 4 runs (24 atoms): from 12 s (5×5×5 k-mesh, light settings) to 27 s (5×5×5 k-mesh, spin-polarised, light settings) on 4 vCPUs (AMD EPYC), summing to 72 s.", "r²SCAN single point, 31 runs (spin-polarised): from 8 s (24 atoms, 5×5×5 k-mesh, light settings) to 47 s (48 atoms, 256 k-points) on 16 vCPUs (AMD EPYC), summing to 11 min.", "r²SCAN relaxation, 6 runs (spin-polarised): from 16 s to 39 s (both of those: 24 atoms, 5×5×5 k-mesh, 7 steps) on 16 vCPUs (AMD EPYC), summing to 2.7 min.", "r²SCAN single point with band energies (48 atoms, 256 k-points, bands at 48 k-points, spin-polarised): 1.7 min on 16 vCPUs (AMD EPYC).", "Together these used 4.1 vCPU-hours."]}}